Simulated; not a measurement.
{"material": "amorphous SiO₂/largely crystalline HfO₂ with an oxide layer of 50% Be and 50% Nb", "family": "dipole layers between amorphous silica and largely crystalline hafnia", "design": {"dopant": "Nb", "codopant": "Be", "share": 50}, "added_cations_1e14_per_cm2": {"Be": 3.63, "Nb": 3.63}, "method": "Learned potentials made this structure. NEP89 quenched the two films, and PET-MAD relaxed them, and then, with every mass set to 25 u, melted the middle of the stack at 5000 K, held it at 3200 K for 4.5 ps, cooled it to 1400 K in 9 ps and then to 100 K, and relaxed it. r²SCAN at 500 eV (PAW, Γ point, dipole correction) then relaxed it for up to 12 steps, towards 0.12 eV/Å. Atoms tagged 0 stayed where the potentials put them, and those tagged 2 moved as one body. The undoped stacks' and crystalline oxides' values were calculated beforehand in the DFT code, with the same PAW files. A threshold shift is the vacuum step of a blank, which is the same stack with a layer of HfO₂, less this stack's.", "check_against_measurements": "This method missed its check: for six elements, differences between mean shifts were 0.32 V off, where 0.25 was allowed and predicting no change gives 0.44. That supports a large change's direction, and not its size. The other quantities are unchecked. No measured shift was compared for Be. No measured shift was compared for Nb.", "limits": "There is no silicon channel, gate metal or fixed charge, and the layer was put at the interface by hand. The potentials have no explicit long-range electrostatics. PET-MAD's energies favour large dipoles more than r²SCAN's do, so it probably exaggerates differences between layers. The slab's free faces can set its gap. The melt's height is fixed by an assumed volume for each oxide, which the added thickness mostly repeats.", "note": "This is one small glass. Its step scatters from glass to glass by 0.6 to 1.2 V, depending on the layer, so only the mean of many is a prediction. A state's shares are as the DFT code divides it among the atoms, and another division would give other shares.", "zero_of_the_shifts": "The blank only adds HfO₂ to HfO₂, which should shift nothing, yet its vacuum step lies 0.26 ± 0.05 V from that of the stack with no layer, for an unknown cause. So the zero of these shifts is unsure by about that much, and those from the blank were mostly more negative than the measured ones. This layer's mean shift is negative from the blank and positive from the stack with no layer, so the calculation doesn't show which way it moves a threshold.", "threshold_shift_of_all_cells_V": {"mean": -0.103, "standard_error": 0.074, "cells": 126, "mean_from_the_stack_with_no_layer": 0.166}, "r2SCAN": {"vacuum_step_hafnia_less_silica_eV": -2.091, "slab_gap_eV": 3.082, "highest_filled_state_shares": {"Si": 0.04, "O": 0.93, "Hf": 0.0, "Nb": 0.01, "Be": 0.02}, "lowest_empty_state_shares": {"Si": 0.01, "O": 0.32, "Hf": 0.02, "Nb": 0.64, "Be": 0.01}, "threshold_shift_V": 0.551, "largest_force_left_eV_per_angstrom": 0.073, "dopants": {"Be": {"effective_coordination_number": 3.11, "oxygen_bond_angstrom": 1.562, "share_of_its_oxygens_on_Si": 0.42, "share_of_its_oxygens_on_Hf": 0.08}, "Nb": {"effective_coordination_number": 4.25, "oxygen_bond_angstrom": 1.892, "share_of_its_oxygens_on_Si": 0.35, "share_of_its_oxygens_on_Hf": 0.29}}, "Si_O_Si_bridges": 43, "oxygens_on_one_Si": 10, "O_O_bonds": 0}, "structure_from_the_learned_potentials": {"cell_angstrom": [10.5, 10.5, 29.0], "elements": "Si O Si O O O O Si Si Si O Si Si O O O O O Si O O O Si Si O O Si O O Si Si O Si O O O O O Si O O Si O O O O O Si Si O O O O Si Si O O O O O O Si Si O O O O Si O Si O O O Hf Hf O Hf Hf O Hf Hf O O O O O O O O O Hf Hf Hf O O O O O O O Hf Hf Hf Hf O O O O Hf O O O Hf O O Hf O O O O O Hf O O O O O Hf O O O O Hf O Hf Hf Hf Hf O O O O O Hf Nb Be Nb O Nb O O O O O Be O O Be O O O O Be Nb O O", "tags": "1111100100001101100111010101011000010011100001010010110000011100101110112221112112112111112221111212111212121111121222121121221211121111121112211111111111111111111111", "positions_angstrom": [[7.544, 5.864, 9.847], [0.624, 9.272, 12.044], [1.666, 3.9, 10.546], [3.911, 0.707, 11.433], [7.287, 0.623, 9.813], [4.228, 0.771, 6.036], [3.615, 0.023, 8.391], [10.479, 6.196, 10.156], [8.544, 1.323, 6.152], [1.654, 8.799, 6.657], [7.317, 7.693, 6.134], [6.32, 3.353, 6.189], [9.776, 5.758, 13.792], [7.54, 4.244, 9.59], [10.498, 6.438, 8.578], [2.64, 9.773, 15.476], [8.923, 6.389, 10.514], [3.289, 8.769, 6.488], [4.272, 9.977, 7.006], [6.534, 6.551, 10.91], [9.918, 0.85, 12.694], [9.536, 4.34, 13.135], [1.027, 1.058, 5.868], [6.156, 3.467, 9.127], [3.034, 5.487, 8.053], [5.762, 2.512, 10.349], [7.544, 6.204, 6.776], [1.11, 7.21, 10.707], [8.376, 9.32, 8.017], [5.03, 10.292, 12.141], [6.951, 1.634, 11.059], [3.107, 3.1, 7.163], [0.102, 6.146, 6.998], [7.594, 2.522, 5.604], [7.888, 10.376, 5.737], [8.53, 9.157, 12.153], [9.104, 5.886, 6.469], [1.35, 9.315, 8.198], [2.374, 1.157, 11.555], [9.673, 10.424, 10.083], [0.345, 4.763, 10.799], [2.081, 4.222, 7.698], [1.308, 1.248, 7.473], [0.946, 4.78, 6.69], [2.177, 1.953, 5.09], [1.888, 2.704, 11.585], [8.712, 1.345, 7.797], [5.133, 7.261, 11.33], [7.343, 9.203, 6.737], [6.665, 4.953, 6.196], [5.207, 8.868, 11.423], [1.139, 9.95, 5.61], [4.136, 6.981, 10.08], [3.824, 5.525, 9.466], [8.544, 0.18, 8.921], [5.803, 9.532, 7.128], [6.145, 2.661, 7.667], [0.892, 7.412, 6.348], [7.179, 6.339, 8.355], [6.35, 0.674, 12.209], [1.476, 3.481, 8.999], [9.742, 10.049, 11.681], [2.012, 0.276, 8.585], [4.918, 3.121, 5.352], [3.003, 4.794, 10.651], [10.025, 1.533, 5.508], [1.746, 0.643, 10.138], [1.18, 7.78, 12.214], [5.128, 4.692, 9.092], [3.613, 2.255, 5.862], [1.833, 2.14, 15.223], [4.894, 6.562, 12.791], [1.888, 9.622, 22.062], [8.894, 7.951, 23.192], [0.155, 5.514, 21.583], [0.099, 6.399, 19.568], [8.894, 2.654, 20.994], [8.711, 2.667, 17.131], [8.903, 4.525, 22.089], [3.497, 5.654, 17.586], [5.35, 7.814, 19.416], [7.145, 6.706, 23.32], [5.324, 1.715, 18.923], [8.901, 9.85, 18.375], [5.392, 1.559, 22.766], [8.866, 7.137, 17.593], [7.11, 8.806, 19.818], [6.826, 3.742, 17.239], [4.495, 8.075, 15.364], [5.364, 9.698, 18.3], [3.635, 0.223, 22.599], [7.136, 0.223, 22.61], [5.391, 7.959, 23.185], [3.541, 8.856, 19.733], [3.654, 3.565, 20.58], [0.408, 6.698, 13.12], [8.769, 1.857, 19.042], [3.646, 9.145, 23.902], [5.357, 6.608, 17.778], [8.895, 1.555, 22.782], [0.053, 0.412, 18.852], [2.019, 2.687, 17.243], [3.631, 0.213, 18.816], [3.655, 5.518, 21.582], [3.641, 6.178, 19.64], [1.894, 1.559, 22.764], [7.209, 6.21, 19.567], [1.883, 7.052, 21.385], [7.329, 5.694, 17.546], [3.705, 0.966, 20.755], [0.138, 1.108, 20.777], [6.631, 5.873, 15.627], [1.895, 2.651, 21.011], [5.405, 4.531, 22.079], [7.138, 3.591, 20.564], [0.134, 0.221, 22.609], [5.385, 7.051, 21.379], [3.644, 6.704, 23.322], [9.157, 4.584, 17.62], [0.14, 9.141, 23.91], [2.051, 1.787, 19.068], [7.097, 0.219, 18.852], [7.134, 9.144, 23.91], [1.976, 7.011, 17.824], [1.904, 4.529, 22.08], [0.145, 6.7, 23.329], [7.087, 1.017, 20.767], [7.16, 5.515, 21.582], [0.153, 3.623, 20.554], [4.591, 10.061, 13.71], [4.857, 1.929, 14.977], [5.393, 9.624, 22.05], [5.422, 2.326, 16.917], [0.13, 10.373, 15.425], [0.151, 6.059, 17.186], [8.932, 7.934, 19.475], [5.398, 2.595, 20.962], [1.89, 7.954, 23.19], [1.531, 4.558, 17.58], [8.445, 6.752, 13.58], [0.139, 9.01, 19.921], [8.897, 7.048, 21.384], [8.888, 9.618, 22.064], [1.758, 7.902, 19.546], [0.09, 1.325, 14.388], [1.264, 9.468, 16.302], [2.751, 7.648, 14.924], [2.088, 0.801, 13.157], [3.335, 0.862, 14.783], [3.952, 3.725, 17.326], [7.161, 1.204, 17.006], [2.584, 7.915, 13.02], [10.161, 5.618, 15.349], [8.092, 2.522, 11.688], [8.248, 3.712, 12.6], [3.565, 1.169, 16.945], [1.634, 9.855, 17.965], [8.017, 8.27, 13.204], [6.653, 8.271, 13.877], [6.983, 4.553, 13.117], [0.144, 1.879, 17.358], [1.072, 7.946, 15.829], [5.361, 8.84, 14.395], [6.521, 6.143, 13.832], [9.256, 2.327, 15.174], [3.013, 5.942, 15.594]]}, "structure_after_r2SCAN": {"cell_angstrom": [10.5, 10.5, 29.0], "elements": "Si O Si O O O O Si Si Si O Si Si O O O O O Si O O O Si Si O O Si O O Si Si O Si O O O O O Si O O Si O O O O O Si Si O O O O Si Si O O O O O O Si Si O O O O Si O Si O O O Hf Hf O Hf Hf O Hf Hf O O O O O O O O O Hf Hf Hf O O O O O O O Hf Hf Hf Hf O O O O Hf O O O Hf O O Hf O O O O O Hf O O O O O Hf O O O O Hf O Hf Hf Hf Hf O O O O O Hf Nb Be Nb O Nb O O O O O Be O O Be O O O O Be Nb O O", "tags": "1111100100001101100111010101011000010011100001010010110000011100101110112221112112112111112221111212111212121111121222121121221211121111121112211111111111111111111111", "positions_angstrom": [[7.47, 5.855, 9.856], [0.359, 9.146, 12.193], [1.631, 3.927, 10.549], [3.856, 0.721, 11.388], [7.242, 0.577, 9.789], [4.228, 0.771, 6.036], [3.615, 0.023, 8.391], [10.396, 6.148, 10.143], [8.544, 1.323, 6.152], [1.654, 8.799, 6.657], [7.317, 7.693, 6.134], [6.32, 3.353, 6.189], [9.478, 5.667, 13.812], [7.468, 4.233, 9.633], [10.498, 6.438, 8.578], [2.206, 9.6, 15.377], [8.853, 6.356, 10.513], [3.289, 8.769, 6.488], [4.272, 9.977, 7.006], [6.466, 6.586, 10.903], [9.637, 0.738, 12.802], [9.307, 4.215, 13.202], [1.027, 1.058, 5.868], [6.107, 3.441, 9.137], [3.034, 5.487, 8.053], [5.677, 2.445, 10.313], [7.544, 6.204, 6.776], [0.969, 7.175, 10.756], [8.376, 9.32, 8.017], [4.894, 10.283, 12.186], [6.844, 1.554, 11.039], [3.107, 3.1, 7.163], [0.102, 6.146, 6.998], [7.594, 2.522, 5.604], [7.888, 10.376, 5.737], [8.277, 9.074, 12.153], [9.104, 5.886, 6.469], [1.35, 9.315, 8.198], [2.327, 1.18, 11.468], [9.597, 10.383, 10.157], [0.26, 4.714, 10.795], [2.081, 4.222, 7.698], [1.308, 1.248, 7.473], [0.946, 4.78, 6.69], [2.177, 1.953, 5.09], [1.913, 2.729, 11.569], [8.712, 1.345, 7.797], [5.039, 7.276, 11.269], [7.343, 9.203, 6.737], [6.665, 4.953, 6.196], [5.069, 8.866, 11.45], [1.139, 9.95, 5.61], [4.103, 7.024, 9.978], [3.787, 5.537, 9.466], [8.544, 0.18, 8.921], [5.803, 9.532, 7.128], [6.145, 2.661, 7.667], [0.892, 7.412, 6.348], [7.179, 6.339, 8.355], [6.242, 0.626, 12.227], [1.484, 3.493, 9.004], [9.527, 9.949, 11.743], [2.012, 0.276, 8.585], [4.918, 3.121, 5.352], [2.924, 4.882, 10.663], [10.025, 1.533, 5.508], [1.663, 0.653, 10.103], [0.942, 7.664, 12.28], [5.079, 4.667, 9.143], [3.613, 2.255, 5.862], [1.093, 1.858, 15.162], [4.702, 6.48, 12.663], [1.003, 9.22, 22.061], [8.009, 7.549, 23.191], [-0.73, 5.112, 21.583], [-0.773, 5.978, 19.608], [8.013, 2.244, 20.994], [7.811, 2.289, 17.113], [8.018, 4.123, 22.088], [2.609, 5.309, 17.559], [4.484, 7.447, 19.432], [6.26, 6.304, 23.319], [4.479, 1.347, 18.991], [8.034, 9.489, 18.392], [4.507, 1.156, 22.765], [8.01, 6.77, 17.657], [6.246, 8.433, 19.833], [5.968, 3.446, 17.253], [4.181, 7.976, 15.351], [4.499, 9.33, 18.332], [2.75, -0.179, 22.598], [6.251, -0.18, 22.61], [4.506, 7.557, 23.184], [2.666, 8.494, 19.733], [2.769, 3.182, 20.586], [0.174, 6.552, 13.17], [7.959, 1.488, 19.019], [2.761, 8.743, 23.901], [4.501, 6.251, 17.799], [8.009, 1.153, 22.781], [-0.777, 0.038, 18.79], [1.215, 2.298, 17.226], [2.772, -0.145, 18.802], [2.77, 5.115, 21.581], [2.721, 5.847, 19.64], [1.008, 1.157, 22.763], [6.328, 5.829, 19.594], [0.998, 6.65, 21.384], [6.444, 5.384, 17.532], [2.784, 0.585, 20.76], [-0.742, 0.674, 20.758], [6.106, 5.677, 15.571], [1.014, 2.246, 21.015], [4.52, 4.129, 22.078], [6.256, 3.188, 20.573], [-0.752, -0.181, 22.608], [4.5, 6.649, 21.379], [2.759, 6.302, 23.322], [8.284, 4.191, 17.576], [-0.745, 8.739, 23.91], [1.134, 1.421, 19.058], [6.227, -0.155, 18.858], [6.249, 8.742, 23.91], [1.026, 6.637, 17.783], [1.019, 4.127, 22.08], [-0.74, 6.298, 23.328], [6.253, 0.624, 20.774], [6.274, 5.113, 21.581], [-0.728, 3.216, 20.563], [4.359, 10.027, 13.726], [4.142, 1.883, 15.021], [4.508, 9.222, 22.049], [4.573, 2.048, 16.993], [-0.501, 10.028, 15.426], [-0.748, 5.587, 17.339], [8.071, 7.582, 19.497], [4.512, 2.207, 20.974], [1.005, 7.552, 23.19], [0.703, 4.158, 17.552], [8.155, 6.648, 13.534], [-0.661, 8.63, 19.822], [8.012, 6.646, 21.383], [8.003, 9.216, 22.064], [0.941, 7.471, 19.543], [-0.682, 1.112, 14.614], [0.74, 9.229, 16.194], [2.453, 7.465, 14.896], [1.932, 0.649, 12.963], [2.771, 0.68, 14.647], [3.089, 3.392, 17.441], [6.27, 0.86, 17.04], [2.384, 7.747, 13.004], [9.65, 5.558, 15.414], [7.968, 2.454, 11.673], [8.032, 3.627, 12.604], [2.793, 0.892, 16.971], [0.89, 9.582, 17.869], [7.73, 8.173, 13.188], [6.372, 8.169, 13.894], [6.742, 4.453, 13.071], [-0.707, 1.509, 17.218], [0.796, 7.783, 15.648], [5.062, 8.757, 14.404], [6.235, 6.035, 13.776], [8.272, 1.983, 15.152], [2.616, 5.729, 15.622]]}, "run_times": ["melt and quench of 2 cells with the learned potential PET-MAD, 64 runs (166 atoms): 3,505 to 8,430 s each on 4 vCPUs (AMD EPYC).", "r²SCAN relaxation, 128 runs (166 atoms): 115 to 928 s each on 16 vCPUs (AMD EPYC, Intel Xeon).", "HSE06 single point, 4 runs (166 atoms): 408 to 660 s each on 16 vCPUs (AMD EPYC, Intel Xeon)."]}